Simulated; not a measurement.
{"formula": "CsNa2MnO4", "space_group": "I-42m", "property": "relaxed structure and formation energy", "method": {"name": "r²SCAN+U (U = 1.7 eV on Mn)", "program": "dft", "known_error": "On oxides and halides with a U in our tests, it missed measured formation enthalpies by 0.03 eV per atom and volumes by 1% on average. Its competing phases and elements may have used any of our builds. Put on one zero, their energies agreed within 0.13 meV per atom in nine of ten, but about one magnetic run in fifty ended in another state."}, "notes": ["A learned potential took the relaxation's first steps, and DFT finished it. No distortion of lower symmetry was looked for, except any that an order of spins or orbitals brings, so the crystal may be unstable against one.", "The hull is built from a list of measured and predicted phases of these elements, in the same method. Most of those were relaxed by a learned potential and then loosely by DFT, which in a few left the potential's cell as it was.", "The energies of the metals with a U, and of O₂, F₂ and Cl₂, each have a shift that is fitted to measured formation enthalpies.", "The formation energy is relative to bcc Cs, bcc Na, Mn's fitted energy and O₂'s fitted energy.", "Our list of phases has no other structure of this formula, so none was compared.", "Its gap is called direct or indirect in the zone of the magnetic cell, which is twice as large as the crystal's primitive cell and folds its bands.", "In our tests on oxides, the gap in r²SCAN with a U missed measured ones by 0.5 eV on average, and was about as often too wide as too narrow.", "r²SCAN+U can choose the wrong magnetic order, or give one to a crystal that really has none."], "caution": "Some of these results are doubtful; see the notes after them.", "values": {"formation_energy_eV_per_atom": -1.766, "energy_above_hull_meV_per_atom": 30, "band_gap_eV": 2.25, "gap_is_direct": false, "least_direct_gap_eV": 2.29, "density_g_per_cm3": 3.75, "volume_Å3_per_atom": 16.5, "magnetic_order": "antiferromagnetic", "kind_of_order_is_decided_in_this_method": true, "net_moment_μB_per_formula_unit": 0.0, "dimensions_of_bonding": 3, "is_polar": false, "nearest_neighbours_Å": {"Mn–O": 1.7, "Na–O": 2.37, "Cs–O": 2.94}, "neighbours": {"Cs": "8 O (4 at 2.94 and 4 at 3.16 Å)", "Na": "4 O at 2.37 Å [NaO₄, with angles of 99 and 134°]", "Mn": "4 O at 1.70 Å [MnO₄ tetrahedron]", "O": "1 Mn at 1.70 Å, 2 Na at 2.37 Å and 2 Cs at 2.94 and 3.16 Å"}, "shortest_distances_of_other_pairs_Å": {"Cs–Na": 3.5, "Na–Mn": 3.5, "Cs–Mn": 3.84, "Na–Na": 3.84}, "lowest_mixture_of_other_formulas": [{"formula": "Cs2NaMnO4", "space_group": "P2_1/m", "share_of_atoms": 0.5, "formation_energy_eV_per_atom": -1.822, "structure_is_by_analogy": true}, {"formula": "Na2MnO3", "space_group": "C2/m", "share_of_atoms": 0.375, "formation_energy_eV_per_atom": -1.938, "structure_is_from": "the Materials Project"}, {"formula": "Na2O2", "space_group": "P-62m", "share_of_atoms": 0.125, "formation_energy_eV_per_atom": -1.27, "structure_is_from": "the Materials Project"}], "energy_above_that_mixture_meV_per_atom": 30}, "structure": {"cell": {"a": 5.861, "c": 7.684}, "sites": [["Cs", "2a", 0, 0, 0], ["Na", "4d", 0, 0.5, 0.25], ["Mn", "2b", 0, 0, 0.5], ["O", "8i", 0.1662, 0.1662, 0.3708]], "relaxed_in": "r²SCAN+U (U = 1.7 eV on Mn)", "before_relaxation": {"source": "a calculated one, made by putting other elements into a structure from the Materials Project or the Crystallography Open Database and relaxing it with the learned potential PET-OMat", "space_group": "I-42m", "cell": {"a": 5.932, "c": 7.839}, "sites": [["Cs", "2a", 0, 0, 0], ["Na", "4d", 0, 0.5, 0.25], ["Mn", "2b", 0, 0, 0.5], ["O", "8i", 0.1665, 0.1665, 0.3716]]}}, "notes_on_the_results": {"notes": ["Through its 4 O, Na shares corners with 4 Na (Na–O–Na 122°) and 4 Mn. Through its 4 O, Mn shares corners with 8 Na. That count leaves out Cs.", "Occupations of the d shells' natural orbitals, out of 1 for each spin, with U = 1.7 eV on Mn: Mn, majority 0.99 × 2, 0.49, 0.48 × 2 and minority 0.38 × 3, 0.27, 0.24.", "The electrons with a U may settle in several states, and this is the lowest that a search found in this cell."]}, "run_times": {"relaxation_and_ground_state": ["r²SCAN+U single point, 12 runs: from 10 s (8 atoms, 75 k-points, light settings) to 39 s (16 atoms, 32 k-points, spin-polarised, light settings) on 4 vCPUs, summing to 3.6 min.", "r²SCAN+U single point (16 atoms, 192 k-points, spin-polarised): 19 s on 16 vCPUs (Intel Xeon).", "r²SCAN+U search for the lowest filling of the orbitals, 2 runs (spin-polarised, light settings): 7 s (8 atoms, 16 k-points) and 17 s (16 atoms, 8 k-points) on 4 vCPUs (Intel Xeon).", "r²SCAN+U relaxation (8 atoms, 75 k-points, spin-polarised, 5 steps): 12 s on 4 vCPUs (AMD EPYC).", "r²SCAN+U single point with band energies, 3 runs (16 atoms, 192 k-points, spin-polarised): from 13 s (bands at 17 k-points) to 19 s (bands at 29 k-points) on 16 vCPUs (AMD EPYC), summing to 51 s.", "Together these used 35 vCPU-minutes."]}}